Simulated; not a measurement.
{"formula": "CeTcSi", "space_group": "Pnma", "property": "relaxed structure and formation energy", "method": {"name": "r²SCAN", "program": "dft", "known_error": "On alloys and other crystals with few anions or none in our tests, it missed measured formation enthalpies by 0.05 eV per atom and volumes by 1.5% on average. Its competing phases and elements may have used any of our builds. Put on one zero, their energies agreed within 0.13 meV per atom in nine of ten, but about one magnetic run in fifty ended in another state."}, "notes": ["A learned potential took the relaxation's first steps, and DFT finished it. No distortion of lower symmetry was looked for, except any that an order of spins or orbitals brings, so the crystal may be unstable against one.", "The hull is built from a list of measured and predicted phases of these elements, in the same method. Most of those were relaxed by a learned potential and then loosely by DFT, which in a few left the potential's cell as it was.", "In our tests the cohesive energies of 22 transition metals missed by 0.4 eV per atom on average, and a compound carries its elements' errors in proportion.", "The density takes Tc's mass number as 98.", "The states at the Fermi level are averaged over about 0.1 eV.", "The formation energy is relative to fcc Ce, hcp Tc and diamond Si.", "r²SCAN leaves the 4f electron of trivalent Ce at the Fermi level, which can make an insulator a metal. A partly filled 4f shell has several states in r²SCAN, and a calculation can end in one that is up to 0.1 eV per atom above the lowest.", "Technetium has no stable isotope, so this crystal is radioactive."], "values": {"formation_energy_eV_per_atom": -0.647, "energy_above_hull_meV_per_atom": 0, "cohesive_energy_eV_per_atom": 5.61, "band_gap_eV": 0.0, "states_at_fermi_level_per_eV_per_atom": 1.21, "unenhanced_sommerfeld_coefficient_mJ_per_K2_per_mol_of_atoms": 2.86, "density_g_per_cm3": 8.03, "volume_Å3_per_atom": 18.33, "magnetic_order": "none", "dimensions_of_bonding": 3, "is_polar": false, "nearest_neighbours_Å": {"Tc–Si": 2.47, "Ce–Tc": 2.85}, "neighbours": {"Ce": "4 Tc (1 at 2.85, 1 at 2.88 and 2 at 3.00 Å), 6 Si at 3.09 to 3.17 Å and 4 Ce (2 at 3.22 and 2 at 3.83 Å) [2 more Tc at 3.70 Å]", "Tc": "4 Si (1 at 2.47, 1 at 2.50 and 2 at 2.55 Å), 4 Ce (1 at 2.85, 1 at 2.88 and 2 at 3.00 Å) and 2 Tc at 3.19 Å", "Si": "4 Tc (1 at 2.47, 1 at 2.50 and 2 at 2.55 Å) and 6 Ce at 3.09 to 3.17 Å"}, "shortest_distances_of_other_pairs_Å": {"Si–Si": 3.87}, "lowest_mixture_of_other_formulas": [{"formula": "Ce2TcSi", "space_group": "P6_3cm", "share_of_atoms": 0.444, "formation_energy_eV_per_atom": -0.543, "structure_is_by_analogy": true}, {"formula": "Ce2Tc3Si4", "space_group": "P2_1/c", "share_of_atoms": 0.4, "formation_energy_eV_per_atom": -0.711, "structure_is_by_analogy": true}, {"formula": "CeTc4Si2", "space_group": "Cmmm", "share_of_atoms": 0.156, "formation_energy_eV_per_atom": -0.563, "structure_is_by_analogy": true}], "energy_above_that_mixture_meV_per_atom": -33}, "structure": {"cell": {"a": 7.362, "b": 4.498, "c": 6.645}, "sites": [["Ce", "4c", 0.0295, 0.25, 0.1701], ["Tc", "4c", 0.3566, 0.25, 0.9402], ["Si", "4c", 0.1878, 0.25, 0.6136]], "relaxed_in": "r²SCAN", "before_relaxation": {"source": "a guess, made by putting other elements into another crystal's structure, and relaxing or resizing it with learned potentials", "space_group": "Pnma", "cell": {"a": 7.406, "b": 4.515, "c": 6.553}, "sites": [["Ce", "4c", 0.031, 0.25, 0.1669], ["Tc", "4c", 0.3622, 0.25, 0.9388], ["Si", "4c", 0.1908, 0.25, 0.6124]]}}, "notes_on_the_results": {"notes": ["Another structure of this formula, one built by analogy with a form of CeRuSi, in space group P4/nmm, lies 17 meV per atom above the crystal.", "The relaxed crystal is itself among the listed phases, one built by analogy with a form of CeOsSi.", "No lower state came from starting with parallel or opposed spins."]}, "run_times": {"relaxation_and_ground_state": ["The learned potential PET-MAD, first guess at the structure, which DFT may not use (12 atoms): 15 s on 4 vCPUs (AMD EPYC).", "r²SCAN single point, 5 runs (12 atoms): from 11 s (48 k-points, spin-polarised) to 29 s (400 k-points) on 4 vCPUs, summing to 90 s.", "r²SCAN single point, 13 runs (spin-polarised, light settings): from 7 s (12 atoms, 210 k-points) to 79 s (24 atoms, 120 k-points) on 16 vCPUs, summing to 5.8 min.", "r²SCAN relaxation (12 atoms, 200 k-points, 7 steps): 20 s on 16 vCPUs (Intel Xeon).", "r²SCAN single point with band energies (12 atoms, 210 k-points, bands at 198 k-points): 15 s on 16 vCPUs (Intel Xeon).", "Together these used 1.8 vCPU-hours."]}}